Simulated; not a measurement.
{"material": "amorphous SiO₂/largely crystalline HfO₂ with an oxide layer of Mo", "family": "dipole layers between amorphous silica and largely crystalline hafnia", "design": {"dopant": "Mo", "codopant": null, "share": 50}, "added_cations_1e14_per_cm2": {"Mo": 7.26}, "method": "Learned potentials made this structure. NEP89 quenched the two films, and PET-MAD relaxed them, and then, with every mass set to 25 u, melted the middle of the stack at 5000 K, held it at 3200 K for 4.5 ps, cooled it to 1400 K in 9 ps and then to 100 K, and relaxed it. r²SCAN at 500 eV (PAW, Γ point, dipole correction) then relaxed it for up to 12 steps, towards 0.12 eV/Å. Atoms tagged 0 stayed where the potentials put them, and those tagged 2 moved as one body. The undoped stacks' and crystalline oxides' values were calculated beforehand in the DFT code, with the same PAW files. A threshold shift is the vacuum step of a blank, which is the same stack with a layer of HfO₂, less this stack's.", "check_against_measurements": "This method missed its check: for six elements, differences between mean shifts were 0.32 V off, where 0.25 was allowed and predicting no change gives 0.44. That supports a large change's direction, and not its size. The other quantities are unchecked. No measured shift was compared for Mo.", "limits": "There is no silicon channel, gate metal or fixed charge, and the layer was put at the interface by hand. The potentials have no explicit long-range electrostatics. PET-MAD's energies favour large dipoles more than r²SCAN's do, so it probably exaggerates differences between layers. The slab's free faces can set its gap. The melt's height is fixed by an assumed volume for each oxide, which the added thickness mostly repeats.", "note": "This is one small glass. Its step scatters from glass to glass by 0.6 to 1.2 V, depending on the layer, so only the mean of many is a prediction. A state's shares are as the DFT code divides it among the atoms, and another division would give other shares.", "zero_of_the_shifts": "The blank only adds HfO₂ to HfO₂, which should shift nothing, yet its vacuum step lies 0.26 ± 0.05 V from that of the stack with no layer, for an unknown cause. So the zero of these shifts is unsure by about that much, and those from the blank were mostly more negative than the measured ones. This layer's mean shift is negative from the blank and positive from the stack with no layer, so the calculation doesn't show which way it moves a threshold.", "threshold_shift_of_all_cells_V": {"mean": -0.252, "standard_error": 0.083, "cells": 124, "mean_from_the_stack_with_no_layer": 0.008}, "r2SCAN": {"vacuum_step_hafnia_less_silica_eV": -1.903, "slab_gap_eV": 2.318, "highest_filled_state_shares": {"Si": 0.0, "O": 0.95, "Hf": 0.05, "Mo": 0.0}, "lowest_empty_state_shares": {"Si": 0.01, "O": 0.35, "Hf": 0.01, "Mo": 0.63}, "threshold_shift_V": 1.282, "largest_force_left_eV_per_angstrom": 0.916, "dopants": {"Mo": {"effective_coordination_number": 4.01, "oxygen_bond_angstrom": 1.8, "share_of_its_oxygens_on_Si": 0.09, "share_of_its_oxygens_on_Hf": 0.59}}, "Si_O_Si_bridges": 47, "oxygens_on_one_Si": 3, "O_O_bonds": 0}, "structure_from_the_learned_potentials": {"cell_angstrom": [10.5, 10.5, 31.0], "elements": "Si O O Si Si O O O O Si O O O Si O Si O Si O O O O Si O Si Si Si Si O O Si O O O Si Si Si Si O O O O Si O O O Si O O O O O O O O Si O O O O O O O O O Si O Si O Si O Si O O O Hf O O Hf O Hf Hf Hf O O Hf Hf O Hf O O O Hf O Hf O O O O O Hf Hf O O Hf O Hf O O O O O O Hf Hf O O Hf O O O O O Hf O Hf O O O Hf O Hf O O O Hf Hf O O Hf O O O O Mo Mo O O O O O O O Mo Mo O O O O O O O O O Mo Mo O O O O O O Mo O Mo O", "tags": "01111010111010101101110001110011001101001000010100111111110111100010000121221121212121122221121111212221221111211112212212112222221221121211212111111111111111111111111111111111", "positions_angstrom": [[6.169, 8.598, 8.529], [0.784, 0.081, 11.741], [9.728, 3.262, 9.46], [9.985, 10.018, 10.938], [8.116, 4.863, 12.889], [3.147, 6.063, 6.77], [2.597, 5.853, 11.394], [7.966, 6.501, 6.026], [5.406, 8.036, 9.838], [8.073, 8.045, 12.317], [7.674, 5.872, 15.668], [3.481, 0.656, 8.189], [8.361, 6.5, 13.17], [1.668, 5.991, 7.46], [6.47, 8.334, 12.25], [1.436, 3.488, 6.16], [5.044, 1.975, 17.381], [1.658, 0.875, 12.859], [7.749, 8.847, 8.72], [0.37, 3.515, 11.738], [4.936, 1.239, 10.221], [2.184, 10.457, 14.116], [9.06, 3.06, 6.506], [9.16, 4.525, 7.15], [2.323, 1.757, 8.377], [9.855, 4.226, 10.707], [5.12, 4.694, 12.53], [1.39, 6.455, 10.444], [2.502, 4.258, 5.147], [5.231, 5.897, 5.37], [8.878, 7.92, 9.422], [8.399, 4.51, 11.334], [0.892, 1.212, 8.898], [1.892, 6.64, 8.939], [5.317, 7.636, 11.397], [0.277, 3.492, 13.348], [6.396, 6.218, 6.513], [2.609, 7.287, 12.264], [6.425, 4.864, 7.451], [9.197, 1.808, 7.54], [7.475, 10.482, 20.562], [5.918, 7.503, 7.369], [6.14, 3.351, 6.874], [2.119, 2.193, 6.824], [5.834, 2.175, 7.943], [2.898, 2.728, 9.594], [3.899, 4.96, 5.797], [3.9, 8.188, 11.991], [10.445, 3.09, 5.566], [4.702, 3.563, 6.124], [9.693, 0.616, 18.986], [2.902, 1.555, 12.046], [0.035, 5.639, 10.372], [3.999, 0.63, 20.013], [5.326, 6.027, 11.629], [3.823, 2.254, 10.889], [4.619, 3.477, 11.591], [9.234, 0.766, 10.162], [7.493, 2.953, 5.991], [4.053, 4.889, 13.762], [8.302, 7.318, 10.806], [10.154, 8.892, 9.739], [0.732, 1.972, 13.684], [9.209, 6.753, 8.357], [0.376, 6.528, 6.539], [5.028, 0.92, 8.608], [9.003, 9.372, 12.025], [9.854, 1.72, 9.022], [5.696, 10.062, 8.108], [9.309, 6.097, 6.909], [1.32, 4.409, 7.52], [2.634, 5.404, 14.341], [7.4, 10.101, 24.035], [0.59, 9.008, 20.152], [2.146, 2.365, 25.8], [5.65, 3.736, 24.325], [3.698, 8.633, 20.18], [10.342, 10.005, 15.92], [3.902, 6.32, 25.428], [2.166, 8.717, 22.228], [2.15, 3.735, 24.328], [2.402, 4.599, 20.245], [9.149, 8.987, 24.328], [5.654, 0.836, 21.914], [5.652, 5.175, 25.851], [7.545, 1.72, 21.819], [3.282, 1.857, 18.388], [7.398, 7.575, 23.844], [0.402, 6.322, 25.428], [0.397, 7.574, 23.843], [9.15, 7.616, 25.801], [9.328, 8.915, 22.004], [0.343, 7.553, 21.71], [5.652, 10.425, 25.851], [0.296, 2.42, 18.352], [5.267, 10.194, 15.344], [2.284, 3.512, 22.118], [5.366, 8.656, 22.178], [2.147, 7.615, 25.803], [1.484, 1.326, 19.751], [2.149, 8.986, 24.329], [7.402, 6.321, 25.427], [3.894, 7.574, 23.844], [2.225, 0.884, 22.104], [0.4, 1.072, 25.426], [0.4, 10.099, 24.037], [0.594, 2.201, 21.759], [1.977, 6.291, 21.381], [4.355, 5.557, 21.001], [3.914, 3.155, 20.074], [0.396, 2.323, 23.841], [7.255, 3.002, 20.361], [9.16, 3.723, 18.557], [1.862, 10.199, 16.04], [8.945, 4.515, 20.437], [9.15, 10.425, 25.851], [3.893, 2.323, 23.842], [2.27, 10.027, 20.595], [0.402, 4.851, 24.038], [2.15, 10.424, 25.852], [9.793, 6.191, 20.859], [5.647, 2.366, 25.797], [9.161, 3.44, 22.178], [3.779, 7.372, 21.75], [2.153, 5.173, 25.853], [3.9, 1.072, 25.426], [9.147, 2.366, 25.797], [3.9, 4.85, 24.038], [5.648, 7.616, 25.799], [9.15, 3.737, 24.325], [9.495, 0.99, 21.578], [7.401, 1.073, 25.424], [3.899, 10.099, 24.038], [7.403, 0.498, 16.749], [3.564, 10.459, 17.344], [5.649, 8.987, 24.327], [4.001, 2.003, 21.792], [7.395, 2.326, 23.841], [1.653, 1.418, 17.096], [5.56, 9.697, 20.479], [9.151, 5.175, 25.851], [0.438, 3.655, 20.306], [7.401, 4.852, 24.035], [6.291, 7.757, 19.878], [9.239, 9.853, 20.185], [5.819, 4.469, 20.496], [10.238, 7.228, 15.274], [5.517, 3.42, 22.202], [5.928, 9.581, 18.304], [8.608, 8.601, 19.213], [9.264, 4.015, 13.703], [2.884, 6.146, 18.797], [2.618, 5.526, 15.976], [5.467, 0.229, 16.928], [6.875, 7.475, 18.219], [7.439, 3.301, 16.297], [9.948, 4.502, 16.16], [7.928, 5.982, 18.333], [2.053, 3.56, 18.381], [7.15, 5.494, 20.997], [7.984, 8.271, 16.78], [2.068, 8.31, 16.88], [5.519, 7.029, 17.328], [6.59, 4.423, 13.204], [8.946, 0.709, 15.811], [8.422, 4.536, 16.892], [1.3, 7.805, 11.417], [8.574, 1.115, 14.231], [0.385, 6.279, 17.854], [2.409, 6.942, 13.824], [9.769, 2.056, 16.585], [5.749, 4.537, 18.807], [1.965, 6.583, 17.354], [8.092, 8.663, 14.055], [8.554, 7.429, 15.248], [1.394, 4.473, 13.963]]}, "structure_after_r2SCAN": {"cell_angstrom": [10.5, 10.5, 31.0], "elements": "Si O O Si Si O O O O Si O O O Si O Si O Si O O O O Si O Si Si Si Si O O Si O O O Si Si Si Si O O O O Si O O O Si O O O O O O O O Si O O O O O O O O O Si O Si O Si O Si O O O Hf O O Hf O Hf Hf Hf O O Hf Hf O Hf O O O Hf O Hf O O O O O Hf Hf O O Hf O Hf O O O O O O Hf Hf O O Hf O O O O O Hf O Hf O O O Hf O Hf O O O Hf Hf O O Hf O O O O Mo Mo O O O O O O O Mo Mo O O O O O O O O O Mo Mo O O O O O O Mo O Mo O", "tags": "01111010111010101101110001110011001101001000010100111111110111100010000121221121212121122221121111212221221111211112212212112222221221121211212111111111111111111111111111111111", "positions_angstrom": [[6.169, 8.598, 8.529], [0.79, 0.067, 11.682], [9.764, 3.279, 9.398], [9.977, 10.027, 10.917], [8.166, 4.715, 12.847], [3.147, 6.063, 6.77], [2.685, 5.848, 11.372], [7.966, 6.501, 6.026], [5.499, 8.036, 9.894], [8.143, 8.01, 12.332], [8.18, 5.34, 15.512], [3.481, 0.656, 8.189], [8.402, 6.365, 13.159], [1.668, 5.991, 7.46], [6.537, 8.264, 12.375], [1.436, 3.488, 6.16], [4.859, 1.219, 17.095], [1.711, 0.766, 12.824], [7.749, 8.847, 8.72], [0.399, 3.382, 11.657], [4.96, 1.204, 10.219], [2.177, 10.234, 13.985], [9.06, 3.06, 6.506], [9.16, 4.525, 7.15], [2.323, 1.757, 8.377], [9.914, 4.19, 10.673], [5.184, 4.623, 12.489], [1.448, 6.444, 10.46], [2.502, 4.258, 5.147], [5.231, 5.897, 5.37], [8.878, 7.918, 9.418], [8.443, 4.453, 11.285], [0.892, 1.212, 8.898], [1.892, 6.64, 8.939], [5.402, 7.604, 11.443], [0.356, 3.373, 13.268], [6.396, 6.218, 6.513], [2.683, 7.264, 12.268], [6.425, 4.864, 7.451], [9.197, 1.808, 7.54], [7.345, 9.818, 20.493], [5.918, 7.503, 7.369], [6.14, 3.351, 6.874], [2.119, 2.193, 6.824], [5.834, 2.175, 7.943], [2.913, 2.712, 9.598], [3.899, 4.96, 5.797], [3.981, 8.157, 12.013], [10.445, 3.09, 5.566], [4.702, 3.563, 6.124], [9.61, 0.028, 19.14], [2.957, 1.474, 12.028], [0.093, 5.619, 10.439], [3.955, -0.009, 19.989], [5.42, 5.989, 11.65], [3.841, 2.208, 10.877], [4.65, 3.443, 11.539], [9.218, 0.778, 10.159], [7.493, 2.953, 5.991], [4.126, 4.785, 13.724], [8.344, 7.298, 10.823], [10.154, 8.887, 9.74], [0.853, 1.899, 13.657], [9.209, 6.753, 8.357], [0.376, 6.528, 6.539], [5.028, 0.92, 8.608], [8.978, 9.389, 12.005], [9.854, 1.72, 9.022], [5.696, 10.062, 8.108], [9.309, 6.097, 6.909], [1.32, 4.409, 7.52], [2.697, 5.296, 14.257], [7.292, 9.386, 23.922], [0.461, 8.323, 20.078], [2.038, 1.65, 25.688], [5.542, 3.022, 24.213], [3.619, 7.93, 20.043], [10.448, 9.411, 15.514], [3.794, 5.606, 25.315], [2.08, 8.042, 22.083], [2.042, 3.02, 24.215], [2.232, 3.903, 20.142], [9.041, 8.272, 24.215], [5.537, 0.137, 21.884], [5.544, 4.46, 25.739], [7.373, 1.057, 21.72], [3.121, 1.238, 18.297], [7.29, 6.86, 23.731], [0.294, 5.607, 25.315], [0.289, 6.859, 23.731], [9.042, 6.902, 25.688], [9.208, 8.183, 21.923], [0.285, 6.86, 21.602], [5.543, 9.71, 25.738], [0.124, 1.71, 18.091], [4.194, 9.284, 15.436], [2.14, 2.792, 22.015], [5.282, 7.937, 22.034], [2.039, 6.9, 25.69], [1.443, 0.62, 19.467], [2.041, 8.271, 24.217], [7.293, 5.607, 25.314], [3.786, 6.859, 23.732], [2.073, 0.176, 21.894], [0.292, 0.358, 25.313], [0.292, 9.385, 23.925], [0.457, 1.465, 21.65], [1.879, 5.568, 21.37], [4.245, 4.882, 20.844], [3.779, 2.497, 19.963], [0.288, 1.609, 23.729], [7.113, 2.327, 20.218], [9.032, 3.088, 18.456], [2.008, 9.651, 15.878], [8.845, 3.831, 20.357], [9.042, 9.71, 25.739], [3.785, 1.609, 23.729], [2.191, 9.341, 20.351], [0.293, 4.136, 23.926], [2.042, 9.709, 25.739], [9.751, 5.493, 20.711], [5.539, 1.652, 25.684], [9.02, 2.767, 22.074], [3.673, 6.689, 21.632], [2.045, 4.459, 25.74], [3.792, 0.358, 25.313], [9.039, 1.652, 25.684], [3.792, 4.135, 23.925], [5.539, 6.901, 25.687], [9.042, 3.023, 24.213], [9.325, 0.267, 21.651], [7.292, 0.358, 25.312], [3.791, 9.385, 23.925], [6.848, -0.412, 15.862], [3.271, 9.825, 17.616], [5.541, 8.273, 24.214], [3.886, 1.316, 21.68], [7.287, 1.611, 23.728], [1.504, 0.865, 16.8], [5.451, 9.028, 20.358], [9.043, 4.46, 25.739], [0.291, 2.887, 20.193], [7.293, 4.138, 23.923], [6.179, 7.109, 19.619], [9.127, 9.187, 20.206], [5.707, 3.798, 20.33], [10.554, 6.748, 15.099], [5.421, 2.734, 22.068], [5.838, 9.091, 18.154], [8.494, 8.009, 19.113], [9.332, 3.875, 13.634], [2.429, 5.561, 18.76], [2.652, 5.249, 15.893], [5.226, -0.498, 16.692], [6.958, 6.906, 18.04], [7.363, 2.858, 16.231], [10.113, 3.165, 16.178], [7.871, 5.358, 18.112], [1.89, 2.927, 18.271], [7.044, 4.836, 20.805], [8.275, 7.742, 16.666], [1.754, 7.787, 17.01], [5.71, 6.637, 16.94], [6.644, 4.291, 13.163], [8.808, -0.269, 15.433], [8.598, 3.875, 16.728], [1.354, 7.779, 11.456], [8.815, 0.79, 14.132], [0.011, 5.539, 17.447], [2.534, 6.871, 13.831], [9.188, 0.791, 16.788], [5.582, 3.893, 18.651], [1.647, 6.029, 17.249], [8.406, 8.471, 14.114], [8.885, 6.985, 15.134], [1.421, 4.454, 13.805]]}, "run_times": ["melt and quench of 2 cells with the learned potential PET-MAD, 64 runs (176 atoms): 2,245 to 7,920 s each on 4 vCPUs (AMD EPYC, Intel Xeon).", "r²SCAN relaxation, 128 runs (176 atoms): 134 to 1,519 s each on 16 vCPUs (AMD EPYC, Intel Xeon).", "HSE06 single point, 4 runs (176 atoms): 613 to 1,022 s each on 16 vCPUs (AMD EPYC, Intel Xeon)."]}